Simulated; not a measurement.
{"formula": "Cu2Ti3V(PO4)6", "space_group": "P1", "property": "electric field gradients and quadrupole couplings", "method": {"name": "r²SCAN+U (U = 1.4 eV on Ti and 1 eV on V)", "program": "dft", "known_error": "In our tests on 74 crystals, none a known magnet or with a U, 83 quadrupole couplings lay typically 10% from the measured ones, but small ones can be far off, and in four salts with nearly degenerate d orbitals Fe's Mössbauer splittings were mostly 1.6 to 3 times too large."}, "notes": ["The gradients are for atoms at rest. Vzz is the tensor's principal value of largest size. A coupling is the size of eQVzz/h, for the isotope's tabulated quadrupole moment Q (Stone, IAEA, INDC(NDS)-0833, 2021). A site's number counts its element's sites in the structure's order.", "The gradients are those of the magnetic state, whose order, uneven filling of the orbitals or slight distortion can give a site a gradient or an asymmetry that the structure's symmetry forbids. Where it makes a site's atoms differ, the largest is given. An NQR line leaves out the hyperfine field of that order, which would split it.", "The remaining notes are on the crystal's structure and ground state.", "r²SCAN binds monovalent Cu in oxides too weakly against divalent Cu and the metal, by about 0.1 eV for each Cu atom in our test against measurement. So it makes Cu₂O unstable against CuO and Cu, though the real one is stable.", "r²SCAN+U can choose the wrong magnetic order, or give one to a crystal that really has none.", "With a U, an order of the d orbitals can distort a crystal far more than it really does."], "caution": "Some of these results are doubtful; see the notes after them.", "values": {"sites": {"Cu1": {"Vzz_1e21_V_per_m2": -13.0, "asymmetry": 0.25, "Vzz_axis": "at 87° to its shortest bond (to O)", "isotope": "63Cu", "quadrupole_coupling_size_MHz": 69.2, "highest_NQR_line_MHz": 35.0}, "Cu2": {"Vzz_1e21_V_per_m2": -2.95, "asymmetry": 0.86, "Vzz_axis": "at 44° to its shortest bond (to O)", "isotope": "63Cu", "quadrupole_coupling_size_MHz": 15.7, "highest_NQR_line_MHz": 8.75}, "Ti1": {"Vzz_1e21_V_per_m2": -2.92, "asymmetry": 0.82, "isotope": "49Ti", "quadrupole_coupling_size_MHz": 17.4, "highest_NQR_line_MHz": 3.46}, "Ti2": {"Vzz_1e21_V_per_m2": -0.91, "asymmetry": 0.83, "isotope": "49Ti", "quadrupole_coupling_size_MHz": 5.42, "highest_NQR_line_MHz": 1.07}, "Ti3": {"Vzz_1e21_V_per_m2": 1.43, "asymmetry": 0.49, "isotope": "49Ti", "quadrupole_coupling_size_MHz": 8.53, "highest_NQR_line_MHz": 1.78}, "V": {"Vzz_1e21_V_per_m2": -7.44, "asymmetry": 0.45, "isotope": "51V", "quadrupole_coupling_size_MHz": 9.36, "highest_NQR_line_MHz": 1.96}, "P1": {"Vzz_1e21_V_per_m2": -1.64, "asymmetry": 0.8}, "P2": {"Vzz_1e21_V_per_m2": 1.06, "asymmetry": 0.48}, "P3": {"Vzz_1e21_V_per_m2": -1.79, "asymmetry": 0.74}, "P4": {"Vzz_1e21_V_per_m2": -1.18, "asymmetry": 0.2}, "P5": {"Vzz_1e21_V_per_m2": -1.5, "asymmetry": 0.81}, "P6": {"Vzz_1e21_V_per_m2": -1.67, "asymmetry": 0.64}, "O1": {"Vzz_1e21_V_per_m2": 9.7, "asymmetry": 0.07, "isotope": "17O", "quadrupole_coupling_size_MHz": 6.0, "highest_NQR_line_MHz": 1.8}, "O2": {"Vzz_1e21_V_per_m2": 9.86, "asymmetry": 0.07, "isotope": "17O", "quadrupole_coupling_size_MHz": 6.1, "highest_NQR_line_MHz": 1.83}, "O3": {"Vzz_1e21_V_per_m2": 9.63, "asymmetry": 0.11, "isotope": "17O", "quadrupole_coupling_size_MHz": 5.96, "highest_NQR_line_MHz": 1.78}, "O4": {"Vzz_1e21_V_per_m2": 9.36, "asymmetry": 0.69, "isotope": "17O", "quadrupole_coupling_size_MHz": 5.79, "highest_NQR_line_MHz": 1.61}, "O5": {"Vzz_1e21_V_per_m2": 9.38, "asymmetry": 0.61, "isotope": "17O", "quadrupole_coupling_size_MHz": 5.81, "highest_NQR_line_MHz": 1.64}, "O6": {"Vzz_1e21_V_per_m2": 9.45, "asymmetry": 0.49, "isotope": "17O", "quadrupole_coupling_size_MHz": 5.85, "highest_NQR_line_MHz": 1.68}, "O7": {"Vzz_1e21_V_per_m2": 9.33, "asymmetry": 0.21, "isotope": "17O", "quadrupole_coupling_size_MHz": 5.77, "highest_NQR_line_MHz": 1.72}, "O8": {"Vzz_1e21_V_per_m2": 8.89, "asymmetry": 0.9, "isotope": "17O", "quadrupole_coupling_size_MHz": 5.5, "highest_NQR_line_MHz": 1.48}, "O9": {"Vzz_1e21_V_per_m2": 9.22, "asymmetry": 0.63, "isotope": "17O", "quadrupole_coupling_size_MHz": 5.7, "highest_NQR_line_MHz": 1.6}, "O10": {"Vzz_1e21_V_per_m2": 9.77, "asymmetry": 0.08, "isotope": "17O", "quadrupole_coupling_size_MHz": 6.05, "highest_NQR_line_MHz": 1.81}, "O11": {"Vzz_1e21_V_per_m2": 9.96, "asymmetry": 0.07, "isotope": "17O", "quadrupole_coupling_size_MHz": 6.16, "highest_NQR_line_MHz": 1.85}, "O12": {"Vzz_1e21_V_per_m2": 9.87, "asymmetry": 0.18, "isotope": "17O", "quadrupole_coupling_size_MHz": 6.11, "highest_NQR_line_MHz": 1.82}, "O13": {"Vzz_1e21_V_per_m2": 9.82, "asymmetry": 0.16, "isotope": "17O", "quadrupole_coupling_size_MHz": 6.08, "highest_NQR_line_MHz": 1.81}, "O14": {"Vzz_1e21_V_per_m2": 9.44, "asymmetry": 0.31, "isotope": "17O", "quadrupole_coupling_size_MHz": 5.84, "highest_NQR_line_MHz": 1.72}, "O15": {"Vzz_1e21_V_per_m2": 10.0, "asymmetry": 0.13, "isotope": "17O", "quadrupole_coupling_size_MHz": 6.19, "highest_NQR_line_MHz": 1.85}, "O16": {"Vzz_1e21_V_per_m2": 8.86, "asymmetry": 0.92, "isotope": "17O", "quadrupole_coupling_size_MHz": 5.48, "highest_NQR_line_MHz": 1.47}, "O17": {"Vzz_1e21_V_per_m2": 9.32, "asymmetry": 0.27, "isotope": "17O", "quadrupole_coupling_size_MHz": 5.77, "highest_NQR_line_MHz": 1.71}, "O18": {"Vzz_1e21_V_per_m2": 9.38, "asymmetry": 0.48, "isotope": "17O", "quadrupole_coupling_size_MHz": 5.81, "highest_NQR_line_MHz": 1.67}, "O19": {"Vzz_1e21_V_per_m2": 9.46, "asymmetry": 0.17, "isotope": "17O", "quadrupole_coupling_size_MHz": 5.86, "highest_NQR_line_MHz": 1.75}, "O20": {"Vzz_1e21_V_per_m2": 9.3, "asymmetry": 0.71, "isotope": "17O", "quadrupole_coupling_size_MHz": 5.76, "highest_NQR_line_MHz": 1.6}, "O21": {"Vzz_1e21_V_per_m2": 9.3, "asymmetry": 0.65, "isotope": "17O", "quadrupole_coupling_size_MHz": 5.76, "highest_NQR_line_MHz": 1.61}, "O22": {"Vzz_1e21_V_per_m2": 9.68, "asymmetry": 0.04, "isotope": "17O", "quadrupole_coupling_size_MHz": 5.99, "highest_NQR_line_MHz": 1.8}, "O23": {"Vzz_1e21_V_per_m2": 9.84, "asymmetry": 0.08, "isotope": "17O", "quadrupole_coupling_size_MHz": 6.09, "highest_NQR_line_MHz": 1.82}, "O24": {"Vzz_1e21_V_per_m2": 9.62, "asymmetry": 0.06, "isotope": "17O", "quadrupole_coupling_size_MHz": 5.95, "highest_NQR_line_MHz": 1.78}}}, "structure": {"cell": {"a": 8.489, "b": 8.556, "c": 8.588, "alpha": 60.17, "beta": 60.67, "gamma": 60.35}, "sites": [["Cu", "1a", 0, 0, 0], ["Cu", "1a", 0.4791, 0.5616, 0.3564], ["Ti", "1a", 0.075, 0.6428, 0.6507], ["Ti", "1a", 0.5687, 0.1437, 0.1456], ["Ti", "1a", 0.9158, 0.3629, 0.3722], ["V", "1a", 0.4228, 0.862, 0.8563], ["P", "1a", 0.2374, 0.9727, 0.2449], ["P", "1a", 0.2405, 0.5455, 0.9688], ["P", "1a", 0.2545, 0.2555, 0.5381], ["P", "1a", 0.7441, 0.7534, 0.4664], ["P", "1a", 0.7522, 0.4553, 0.0374], ["P", "1a", 0.7545, 0.0356, 0.7584], ["O", "1a", 0.0613, 0.1267, 0.3129], ["O", "1a", 0.0647, 0.4983, 0.1296], ["O", "1a", 0.0744, 0.3175, 0.4932], ["O", "1a", 0.2262, 0.9564, 0.0811], ["O", "1a", 0.229, 0.7383, 0.9537], ["O", "1a", 0.2409, 0.0939, 0.727], ["O", "1a", 0.2469, 0.5647, 0.779], ["O", "1a", 0.2534, 0.7766, 0.4087], ["O", "1a", 0.2658, 0.425, 0.5478], ["O", "1a", 0.421, 0.01, 0.1888], ["O", "1a", 0.4235, 0.3827, 0.0081], ["O", "1a", 0.4324, 0.1991, 0.375], ["O", "1a", 0.5629, 0.8026, 0.626], ["O", "1a", 0.5677, 0.6165, 0.0131], ["O", "1a", 0.5744, 0, 0.8111], ["O", "1a", 0.7424, 0.4286, 0.2354], ["O", "1a", 0.7464, 0.5909, 0.4338], ["O", "1a", 0.7499, 0.923, 0.2783], ["O", "1a", 0.7564, 0.2254, 0.5964], ["O", "1a", 0.7665, 0.0441, 0.9286], ["O", "1a", 0.7666, 0.2636, 0.0488], ["O", "1a", 0.9227, 0.6968, 0.5117], ["O", "1a", 0.9311, 0.4982, 0.8799], ["O", "1a", 0.9354, 0.8729, 0.7005]], "relaxed_in": "r²SCAN+U (U = 1.4 eV on Ti and 1 eV on V)", "starting_structure": "a calculated one from the Materials Project"}, "ground_state": {"method": "r²SCAN+U", "program": "dft", "energy_above_hull_meV_per_atom": 11, "magnetic_order": "ferrimagnetic", "kind_of_order_is_decided_in_this_method": false}, "notes_on_the_results": {"notes": ["By Löwdin's projections, Cu1's d orbitals hold 9.54 electrons, and dxy + dx²−y² − (dxz + dyz)/2 − dz² is −0.40, with z along the axis of Vzz; Cu2's d orbitals hold 9.60 electrons, and dxy + dx²−y² − (dxz + dyz)/2 − dz² is 0.00, with z along the axis of Vzz. These counts move charge from anions to cations, so they compare only between sites with like neighbours, and to about 0.03 electron. A positive imbalance makes Vzz more positive, but uneven p orbitals, which aren't counted, often outweigh it.", "At Ti1, Ti2, Ti3, V, P1, P2, P3, P4, P5, P6, O1, O2, O3, O4, O5, O6, O7, O8, O9, O10, O11, O12, O13, O14, O15, O16, O17, O18, O19, O20, O21, O22, O23 and O24, a coarser mesh of k-points may change the gradient by up to a quarter, or by 0.04 × 10²¹ V/m² where it is small.", "Where the asymmetry is near 1, Vzz's sign and axis say little.", "The remaining notes are on the crystal's structure and ground state.", "The crystal's relaxation moved far from the starting structure.", "The crystal's relaxation began in space group R3 with 36 atoms in the primitive cell, and didn't keep that symmetry.", "The magnetic order is undecided, since the lowest states are too close to rank with confidence.", "The electrons with a U may settle in several states, and this is the lowest that a search found in this cell.", "The ground state's Fermi level lies less than 0.1 eV below a gap of about 1.1 eV, with 1 hole between them for every 36 atoms.", "The crystal comes out as a metal with its U, which suits insulators: a U favours moments, and an order of charges or orbitals that would open a gap can be missed."]}, "run_times": {"this_property": ["r²SCAN+U single point with electric field gradients, 2 runs (36 atoms, spin-polarised): 5.8 min (5×5×5 k-mesh) and 9.2 min (6×6×6 k-mesh) on 16 vCPUs (AMD EPYC).", "r²SCAN+U single point (36 atoms, 6×6×6 k-mesh, spin-polarised): 9.5 min on 16 vCPUs (AMD EPYC).", "Together these used 6.5 vCPU-hours."]}}